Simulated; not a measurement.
{"formula": "Cs2LaF6", "space_group": "P-62m", "property": "relaxed structure and formation energy", "method": {"name": "r²SCAN", "program": "dft", "known_error": "On oxides and halides in our tests, it missed measured formation enthalpies by 0.07 eV per atom and volumes by 1% on average. Its competing phases and elements may have used any of our builds. Put on one zero, their energies agreed within 0.13 meV per atom in nine of ten, but about one magnetic run in fifty ended in another state."}, "notes": ["A learned potential took the relaxation's first steps, and DFT finished it. No distortion of lower symmetry was looked for, except any that an order of spins or orbitals brings, so the crystal may be unstable against one.", "The hull is built from a list of measured and predicted phases of these elements, in the same method. Most of those were relaxed by a learned potential and then loosely by DFT, which in a few left the potential's cell as it was.", "The states at the Fermi level are averaged over about 0.1 eV.", "A label such as F1 counts that element's sites, in the structure's order.", "The formation energy is relative to bcc Cs, double hcp La and F₂ molecules.", "Our list of phases has no other structure of this formula, so none was compared.", "r²SCAN can give a metal moments that are too large, or that the real one lacks, and can choose the wrong order."], "caution": "Some of these results are doubtful; see the notes after them.", "values": {"formation_energy_eV_per_atom": -3.277, "energy_above_hull_meV_per_atom": 65, "cohesive_energy_eV_per_atom": 4.45, "band_gap_eV": 0.0, "states_at_fermi_level_per_eV_per_atom": 1.09, "unenhanced_sommerfeld_coefficient_mJ_per_K2_per_mol_of_atoms": 2.56, "density_g_per_cm3": 4.81, "volume_Å3_per_atom": 19.91, "magnetic_order": "ferromagnetic", "kind_of_order_is_decided_in_this_method": false, "net_moment_μB_per_formula_unit": 1.0, "dimensions_of_bonding": 3, "is_polar": false, "nearest_neighbours_Å": {"La–F": 2.41, "Cs–F": 2.95}, "neighbours": {"Cs": "9 F (3 at 2.95 and 6 at 3.12 Å)", "La": "9 F (3 at 2.41 and 6 at 2.50 Å)", "F1": "2 La at 2.50 Å (102° apart) and 2 Cs at 2.95 Å", "F2": "1 La at 2.41 Å and 4 Cs at 3.12 Å"}, "shortest_distances_of_other_pairs_Å": {"Cs–Cs": 3.9, "La–La": 3.9}, "lowest_mixture_of_other_formulas": [{"formula": "CsLaF4", "space_group": "Pnma", "share_of_atoms": 0.667, "formation_energy_eV_per_atom": -3.988, "structure_is_by_analogy": true}, {"formula": "CsF2", "space_group": "I4/mmm", "share_of_atoms": 0.333, "formation_energy_eV_per_atom": -2.049, "structure_is_from": "Alexandria"}], "energy_above_that_mixture_meV_per_atom": 65}, "structure": {"cell": {"a": 7.289, "c": 3.896}, "sites": [["Cs", "2c", "1/3", "2/3", 0], ["La", "1b", 0, 0, 0.5], ["F", "3f", 0.2155, 0, 0], ["F", "3g", 0.6693, 0, 0.5]], "relaxed_in": "r²SCAN", "before_relaxation": {"source": "a guess, made by putting other elements into another crystal's structure, and relaxing or resizing it with learned potentials", "space_group": "P-62m", "cell": {"a": 7.224, "c": 3.866}, "sites": [["Cs", "2c", "1/3", "2/3", 0], ["La", "1b", 0, 0, 0.5], ["F", "3f", 0.2174, 0, 0], ["F", "3g", 0.671, 0, 0.5]]}}, "notes_on_the_results": {"notes": ["Through its 9 F, La shares faces with 2 La. That count leaves out Cs.", "The relaxed crystal is itself among the listed phases, one built by analogy with a form of Cs₂PrF₆.", "The magnetic order is undecided, since the lowest states are too close to rank with confidence.", "The crystal's carriers and moments are those of holes in its anions' p bands. A functional without exact exchange spreads such holes too far, and so can a hybrid on the same symmetric structure. A real crystal would probably trap them, on single anions or in bonds between two, and not be a magnetic metal."]}, "run_times": {"relaxation_and_ground_state": ["The learned potential PET-MAD, first guess at the structure, which DFT may not use (9 atoms): 10 s on 4 vCPUs (AMD EPYC).", "r²SCAN single point, 11 runs: from 10 s (9 atoms, 225 k-points, light settings) to 44 s (9 atoms, 225 k-points, spin-polarised, light settings) on 4 vCPUs (Intel Xeon), summing to 4.8 min.", "r²SCAN single point, 7 runs (spin-polarised): from 15 s (18 atoms, 162 k-points, light settings) to 63 s (36 atoms, 108 k-points, light settings) on 16 vCPUs (Intel Xeon), summing to 4.7 min.", "r²SCAN relaxation, 2 runs (spin-polarised, 5 steps): 16 s (9 atoms, 250 k-points) and 44 s (18 atoms, 112 k-points) on 16 vCPUs (Intel Xeon).", "r²SCAN single point with band energies, 2 runs (9 atoms, 624 k-points, spin-polarised): 17 s (bands at 19 k-points) and 28 s (bands at 128 k-points) on 16 vCPUs (Intel Xeon).", "Together these used 2.1 vCPU-hours."]}}